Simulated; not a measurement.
{"formula": "CrFeNi3", "space_group": "C2/m", "property": "magnetic ground state among collinear orders", "method": {"name": "r²SCAN", "program": "dft", "known_error": "On metals of V to Ni other than oxides and halides in our tests, it told rightly whether a magnet has a net moment or is an antiferromagnet in 82 of 96, made strong magnets' net moments 14% too large on average, and gave moments to 13 of 22 that have no magnetic order. Its competing phases and elements may have used any of our builds. Put on one zero, their energies agreed within 0.13 meV per atom in nine of ten, but about one magnetic run in fifty ended in another state."}, "notes": ["The moments are spins alone, and a site's is that within a sphere whose radius is about 0.4 of its atom's shortest bond.", "A label such as Ni1 counts that element's sites, in the structure's order.", "r²SCAN puts the magnetic metals Cr, Fe and Co too low in energy beside many of their compounds, so one that has been made can seem unstable, most of all where that element is among its competing phases.", "Plain r²SCAN's moments in the antiferromagnetic metals that we tested were about right where the measured ones are large, but 1 to 2 μB too high where those are about 2 μB or less. Plain r²SCAN also gives moments, small or large, to many metals that have no magnetic order."], "caution": "Some of these results are doubtful; see the notes after them.", "values": {"magnetic_order": "antiferromagnetic", "kind_of_order_is_decided_in_this_method": true, "net_moment_μB_per_formula_unit": 0.0, "site_moments_μB": {"Cr": [2.66, -2.66], "Fe": [3.04, -3.04], "Ni1": [0.69, -0.69], "Ni2": [0.66, -0.66], "Ni3": [0.46, -0.46]}, "list_of_orders": [{"order": "the ground state's order (spins opposed in none of the Fe–Fe pairs at 2.50 Å, all of the Cr–Cr pairs at 2.52 Å, all at 2.57 Å and none of the Cr–Fe pairs at 3.50 Å)", "energy_meV_per_magnetic_atom": -64}, {"order": "spins opposed in all of the Fe–Fe pairs at 2.50 Å, all of the Cr–Cr pairs at 2.52 Å, all at 2.57 Å and none of the Cr–Fe pairs at 3.50 Å", "energy_meV_per_magnetic_atom": -18.1}, {"order": "parallel spins", "energy_meV_per_magnetic_atom": 0}, {"order": "Cr opposed to Fe (spins opposed in none of the Fe–Fe pairs at 2.50 Å, none of the Cr–Cr pairs at 2.52 Å, none at 2.57 Å and all of the Cr–Fe pairs at 3.50 Å)", "energy_meV_per_magnetic_atom": 20}]}, "structure": {"cell": {"a": 7.984, "b": 3.559, "c": 7.978, "beta": 89.78}, "sites": [["Cr", "4i", 0.1518, 0, 0.4464], ["Fe", "4i", 0.3535, 0, 0.0559], ["Ni", "4i", 0.0532, 0, 0.146], ["Ni", "4i", 0.2446, 0, 0.7575], ["Ni", "4i", 0.4532, 0, 0.3435]], "relaxed_in": "r²SCAN", "starting_structure": "a calculated one from the Alexandria database"}, "ground_state": {"method": "r²SCAN", "program": "dft", "energy_above_hull_meV_per_atom": 125}, "notes_on_the_results": {"notes": ["By their coarse meshes of k-points, the list's energies can be several meV off.", "Spins are parallel out to 2.50 Å, and opposed in all of the Cr–Cr pairs at 2.52 Å and in none of the Cr–Ni1 pairs at 2.53 Å. That leaves out the Ni atoms with smaller moments.", "This is the lowest state found from 41 collinear starts. The list's distances and energies, per magnetic atom, are from rougher runs with fewer k-points, on one structure close to the final one. With the two compared states relaxed and with the full k-points, this state lies 53 meV per magnetic atom below parallel spins. The list leaves out further states, from +7.5 up. The atoms that count as magnetic here are all of the Cr, all of the Fe and 2/3 of the Ni."]}}